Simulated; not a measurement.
{"formula": "Zr4ReZn3", "space_group": "P4/mmm", "property": "plasma frequency and Fermi velocity", "method": {"name": "r²SCAN", "program": "The DFT code and BoltzTraP2 26.3.1", "known_error": "In our tests on 28 metals, its plasma frequencies missed the measured ones by 13% in the median and were mostly too high, most of all in the magnets Fe and FeSn, at 1.7 and 2.6 times the measured."}, "notes": ["BoltzTraP2 interpolated the bands from 360 irreducible k-points. The sums over the Fermi surface are at 300 K, without spin–orbit coupling. The plasma frequency is Drude's, unscreened. All electrons are taken to have one mean free path λ, which isn't calculated. Correlations that make electrons heavier are left out."], "values": {"plasma_frequency_eV": 2.77, "rms_fermi_velocity_1e5_m_per_s": 3.73, "resistivity_times_mean_free_path_1e-16_ohm_m2": 25.0, "lowest_plasma_frequency_eV": 1.69, "highest_plasma_frequency_eV": 3.18, "resistivity_times_mean_free_path_along_best_axis_1e-16_ohm_m2": 19.5, "resistivity_times_mean_free_path_along_worst_axis_1e-16_ohm_m2": 56.5}, "structure": {"cell": {"a": 3.339, "c": 13.154}, "sites": [["Zr", "2g", 0, 0, 0.1193], ["Zr", "2g", 0, 0, 0.3736], ["Re", "1c", 0.5, 0.5, 0], ["Zn", "1d", 0.5, 0.5, 0.5], ["Zn", "2h", 0.5, 0.5, 0.2489]], "relaxed_in": "r²SCAN", "starting_structure": "a calculated one from the Alexandria database"}, "ground_state": {"method": "r²SCAN", "program": "dft", "energy_above_hull_meV_per_atom": 0, "magnetic_order": "none"}, "notes_on_the_results": {"notes": ["The plasma frequency is 3.18 eV in the ab plane and 1.69 along c, with a root mean square of 2.77. On their own k-mesh, these sums have 0.39 states per eV and atom at the Fermi level.", "The resistivity times λ is 19.5 × 10⁻¹⁶ Ω m² in the ab plane and 56.5 along c, with a harmonic mean of 25.0."]}, "run_times": {"this_property": ["r²SCAN single point with band energies, 2 runs (8 atoms, 288 k-points): 29 s (bands at 63 k-points) and 45 s (bands at 156 k-points) on 4 vCPUs (Intel Xeon).", "r²SCAN single point with band energies, 3 runs (8 atoms, 288 k-points): from 13 s (bands at 360 k-points) to 38 s (bands at 320 k-points) on 16 vCPUs (Intel Xeon), summing to 70 s.", "BoltzTraP2, band interpolation and Boltzmann transport, 3 runs (8 atoms, 6 bands): from 2 s (63 irreducible k-points) to 2 s (360 irreducible k-points) on 4 vCPUs (AMD EPYC), summing to 6 s.", "Together these used 24 vCPU-minutes."]}}